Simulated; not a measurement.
{"formula": "Na2PbPuCl8", "space_group": "P2/m", "property": "effective masses", "method": {"name": "r²SCAN+rVV10 without spin–orbit coupling or phonons, as the bare bands' conductivity masses, averaged over each edge's carriers at 300 K", "program": "The DFT code and BoltzTraP2 26.3.1", "known_error": "We have no test on magnets or on bands as narrow as its electrons', whose masses depend strongly on the functional, and whose real carriers often hop as small polarons."}, "notes": ["A carrier's mass is the harmonic mean over directions.", "The distance to the next band is the least at one k-point, among the states within 0.1 eV of the edge.", "A density-of-states mass is that of one band with both spins which would hold as many carriers.", "The moments are held in their order, which a real crystal may have lost at 300 K. Another order, even of nearly the same energy, can halve or double a heavy mass.", "Values are capped at 50 mₑ. A heavier mass is only rough, and the interpolation's noise can make it far too light.", "In reality an actinide's 5f bands are much changed by spin–orbit coupling and by correlation, which are left out, so the figures for any edge that is made of them are only a rough guide.", "Coordinates of k are in the reciprocal axes of the conventional cell.", "The remaining notes are on the crystal's structure and ground state.", "A partly filled 5f shell has several states in r²SCAN, and a calculation can end in one that is up to 0.1 eV per atom above the lowest, with another gap and another ranking of the magnetic orders.", "r²SCAN puts the filled 5f levels of plutonium too high and the empty ones too low, so the real gap may be much wider than r²SCAN's, as it was by 1.5 to 2 eV in our tests of three dioxides.", "The ground state's two gaps alone don't show whether spin–orbit coupling has inverted the bands.", "r²SCAN+rVV10 can choose the wrong magnetic order, or give one to a crystal that really has none."], "caution": "Some of these results are doubtful; see the notes after them.", "values": {"electron_mass_mₑ": 42, "electron_masses_by_direction_mₑ": {"at 18° from the normal to the bc plane": 17, "at 18° from c": "over 50", "along b": "over 50"}, "electron_density_of_states_mass_mₑ": 11, "effective_density_of_conduction_states_at_300_K_per_cm3": 9.7e+20, "conduction_bottom_at": "zone-boundary point k = (0.5, 0, 0)", "distance_to_the_next_conduction_band_of_its_spin_eV": 0.22, "distance_to_the_conduction_bottom_of_the_other_spin_eV": 1.06, "hole_mass_mₑ": 1.0, "hole_masses_by_direction_mₑ": {"along [101]": 0.37, "along b": 6.8, "along [10−1]": "over 50"}, "hole_density_of_states_mass_mₑ": 3.5, "effective_density_of_valence_states_at_300_K_per_cm3": 1.6e+20, "valence_top_at": "zone-boundary point k = (0, 0.5, 0.5)", "distance_to_the_next_valence_band_of_its_spin_eV": 0.63, "distance_to_the_valence_top_of_the_other_spin_eV": 0.01}, "structure": {"cell": {"a": 6.312, "b": 8.443, "c": 6.357, "beta": 91.87}, "sites": [["Na", "2i", 0, 0.2418, 0], ["Pb", "1g", 0.5, 0, 0.5], ["Pu", "1h", 0.5, 0.5, 0.5], ["Cl", "2m", 0.2395, 0, 0.143], ["Cl", "2n", 0.2468, 0.5, 0.17], ["Cl", "4o", 0.261, 0.2769, 0.6507]], "relaxed_in": "r²SCAN+rVV10", "starting_structure": "a calculated one from the Alexandria database"}, "ground_state": {"method": "r²SCAN+rVV10", "program": "dft", "energy_above_hull_meV_per_atom": 51, "magnetic_order": "ferromagnetic", "kind_of_order_is_decided_in_this_method": false}, "notes_on_the_results": {"notes": ["Electrons, whose edge lies at the zone-boundary point k = (0.5, 0, 0): 17.1 mₑ at 18° from the normal to the bc plane, 82 at 18° from c and 3300 along b, with a harmonic mean of 42.3. Their density-of-states mass, that of one band with both spins which would hold as many carriers as all their valleys do, is 11.5 mₑ. At the edge's own wavevector, the next band of its spin lies 0.29 eV higher. Among the states within 0.1 eV of the edge, that vertical distance falls to about 0.22 eV. The other spin's edge lies about 1.06 eV higher.", "Holes, whose edge lies at the zone-boundary point k = (0, 0.5, 0.5): 0.37 mₑ along [101], 6.84 along b and 100 along [10−1], with a harmonic mean of 1.04. Their density-of-states mass, that of one band with both spins which would hold as many carriers as all their valleys do, is 3.51 mₑ. At the edge's own wavevector, the next band of its spin lies 0.77 eV lower. Among the states within 0.1 eV of the edge, that vertical distance falls to about 0.63 eV. The other spin's edge lies about 0.01 eV lower.", "The gap of these bands, 0.30 eV, is well under HSE06's, 1.17, so their edges may be other states than the real ones, or have other shapes.", "The remaining notes are on the crystal's structure and ground state.", "The ground state's moments on plutonium are the spins alone, without the orbital moments that spin–orbit coupling brings. The real moments on plutonium, and their order, may be quite different, or they may vanish.", "The magnetic order is undecided, since the lowest states are too close to rank with confidence."]}, "run_times": {"this_property": ["r²SCAN+rVV10 single point with band energies, 5 runs (12 atoms, 120 k-points, spin-polarised): from 74 s (bands at 278 k-points) to 2.2 min (bands at 320 k-points) on 16 vCPUs (Intel Xeon), summing to 8.6 min.", "BoltzTraP2, band interpolation and Boltzmann transport (12 atoms, 5 bands, 557 irreducible k-points): 7 s on 4 vCPUs (AMD EPYC).", "Together these used 2.3 vCPU-hours."]}}